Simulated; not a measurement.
{"formula": "Sr4MgTi3O12", "space_group": "Im-3m", "property": "orbital make-up of the electronic states", "method": {"name": "r²SCAN, with Löwdin's projections of the states", "program": "our DFT code", "known_error": "In our tests on 61 crystals, our DFT code and VASP agreed within 0.05 eV on a centre and 1 point on a share nine times in ten, but another choice of orbitals often changes a share by 10 to 60% of itself, and typically moves a centre by 0.1 eV, or by 0.3 for an early metal's d and 0.7 for a metal's p."}, "notes": ["Our DFT code projects the states on free atoms' orbitals, made orthogonal by Löwdin's method, and our own script averages over energy, so counts and shares are approximate.", "A shell's centre is the mean energy of the middle 80% of its filled states, over all its element's atoms, and its marks are the means around their 10% and 90% points. Its count includes its share of the bonds, so a formally empty shell has one too.", "What a shell has below the lowest energy that is counted, as in the 2s bands of N, O and F, is left out, so its count can be short.", "Energies are from the Fermi level, and states are counted down to −12 eV. A shell may have gaps between its marks, so its centre is a mean and needn't be a level. Weight in a distant band can pull a mark far out, and the centre too.", "Densities of states are of both spins, and are converged to about 5%, except beside narrow peaks and in dips. Those at the Fermi level are averaged over about 0.1 eV, so beside a steep edge they take in its tail.", "The rest of the states lies in shells that aren't named, such as most elements' outer s, or in no orbital, as between the atoms. Most metals' empty p shells aren't projected on, so their neighbours' counts and shares take in part of that weight.", "The empty d shell of Sr is projected on for the shares, and not for the counts.", "The d shell of Sr is wide enough to take in part of the neighbours' states, so its weight at the Fermi level can be too high.", "The remaining notes are on the crystal's structure and ground state.", "r²SCAN can give a metal moments that are too large, or that the real one lacks, and can choose the wrong order."], "caution": "The crystal's structure or ground state is in some doubt; see the notes after the results.", "values": {"filled_shells": {"Ti 3d": {"electrons_per_atom": 2.0, "centre_eV": -3.12, "lower_mark_eV": -4.1, "upper_mark_eV": -1.5}, "O 2p": {"electrons_per_atom": 5.1, "centre_eV": -1.98, "lower_mark_eV": -3.8, "upper_mark_eV": -0.4}}, "states_at_the_fermi_level_per_eV_per_atom": 0.36, "mean_states_per_eV_per_atom_in_ranges_from_the_fermi_level": {"−1.5 to 0 eV": 0.87, "−0.3 to 0 eV": 0.72, "0 to 0.3 eV": 0.25, "0 to 1.5 eV": 0.067}, "shares_at_the_fermi_level_percent": {"O 2p": 95, "Sr 4d": 2, "Ti 3d": 1, "the rest": 1}, "states_at_the_fermi_level_per_eV_per_atom_of_its_element": {"Sr 4d": 0.034, "Ti 3d": 0.034, "O 2p": 0.57}}, "structure": {"cell": {"a": 7.869}, "sites": [["Sr", "8c", 0.25, 0.25, 0.25], ["Mg", "2a", 0, 0, 0], ["Ti", "6b", 0, 0.5, 0.5], ["O", "12d", 0.25, 0, 0.5], ["O", "12e", 0.2584, 0, 0]], "relaxed_in": "r²SCAN", "starting_structure": "a calculated one from the Alexandria database"}, "ground_state": {"method": "r²SCAN", "program": "our DFT code", "energy_above_hull_meV_per_atom": 81, "magnetic_order": "ferromagnetic", "kind_of_order_is_decided_in_this_method": false}, "notes_on_the_results": {"notes": ["Within 1.5 eV of the Fermi level the density of states, per eV and atom and averaged over about 0.1 eV, is highest (1.23) at −0.50 eV. It stays above half of that from −1.93 to −0.08 eV, which reaches beyond those 1.5 eV. Within 1.5 eV of the Fermi level it is lowest (0.000) at the upper end of that range.", "The remaining notes are on the crystal's structure and ground state.", "The magnetic order is undecided, since a rougher run with opposed spins, which are slight within the atomic spheres, ended near or below parallel spins and wasn't followed up.", "The ground state's Fermi level lies about 0.4 eV below a gap of about 2.8 eV, with 2 holes between them for every 20 atoms. The crystal's carriers and moments are those of holes in its anions' p bands. A functional without exact exchange spreads such holes too far, and so can a hybrid on the same symmetric structure. A real crystal would probably trap them, on single anions or in bonds between two, and not be a magnetic metal."]}, "run_times": {"this_property": ["Our DFT code, r²SCAN single point with density of states, 2 runs (20 atoms, 7×7×7 k-mesh, 12×12×12 k-mesh for the density of states, spin-polarised): 24 to 25 s each on 16 vCPUs (AMD EPYC).", "Of these, the runs added for the analysis of the shells (methods run: r²SCAN) used 6.4 vCPU-minutes.", "Of these, the runs added for the analysis of the Fermi level (methods run: r²SCAN) used 6.7 vCPU-minutes.", "A calculation may also rest on runs that weren't added for it."]}}